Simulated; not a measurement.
{"formula": "Sr2CrWO6", "space_group": "I4/mmm", "property": "band gap", "method": {"name": "HSE06, without phonons or spin–orbit coupling", "program": "dft", "known_error": "In our tests on 44 magnetic insulators of 3d metals, HSE06 missed the measured gap, mostly an edge of absorption, by 0.7 eV on average, and was usually too wide."}, "notes": ["Those differ slightly, which adds to the error of any difference between the runs, and can by itself fail a check.", "Whether the gap is direct is judged in the zone of the magnetic cell, which is twice as large as the crystal's primitive cell and folds its bands.", "Spin–orbit coupling, which is left out, may change this gap.", "An atomic sphere holds only a third to three quarters of a 4d or 5d ion's spin.", "The remaining notes are on the crystal's structure and ground state.", "The gap in r²SCAN+U may be too narrow, but a U on Mo or W can also open a gap in a crystal that is really a metal.", "The magnetic orders were compared without spin–orbit coupling, which is strong on W, and can change which is lowest.", "r²SCAN+U can choose the wrong magnetic order, or give one to a crystal that really has none."], "caution": "Some of these results are doubtful; see the notes after them.", "values": {"band_gap_eV": 0.8, "gap_type": "indirect", "least_direct_gap_eV": 0.85, "band_gap_with_spin_orbit_eV": null, "sizes_of_the_largest_moments_within_atomic_spheres_μB": {"Cr": 2.36, "W": 0.4}}, "measured": ["Measured on Sr2CrWO6 (Fm-3m): ordered moment -0.33 μB (powder, for W, XMCD sum rules)."], "structure": {"cell": {"a": 5.614, "c": 7.72}, "sites": [["Sr", "4d", 0, 0.5, 0.25], ["Cr", "2a", 0, 0, 0], ["W", "2b", 0, 0, 0.5], ["O", "4e", 0, 0, 0.2539], ["O", "8h", 0.2483, 0.2483, 0]], "relaxed_in": "r²SCAN+U (U = 1 eV on Cr and 3 eV on W)", "starting_structure": "a calculated one from the Materials Project"}, "ground_state": {"method": "r²SCAN+U", "program": "dft", "energy_above_hull_meV_per_atom": 18, "band_gap_eV": 0.84, "band_gap_with_spin_orbit_eV": 0.73, "magnetic_order": "antiferromagnetic"}, "notes_on_the_results": {"notes": ["HSE06 can hold up moments and open a false gap in a compound of a 4d or 5d metal that is really a metal, as many ruthenates and molybdates are.", "HSE06 with spin–orbit coupling isn't set up here for magnets. The change that the coupling makes in r²SCAN+U would leave a gap of 0.70 eV, but what it does to this partly filled shell there needn't hold in HSE06.", "The remaining notes are on the crystal's structure and ground state.", "The lowest calculated mixture of competing phases rests on the fitted energy of W, with which that metal's compounds are usually off by 0.1 eV for each of its atoms, and seldom by over 0.3. Alloys and other metal-rich compounds of W are left out in r²SCAN+U, and one of them might lower the mixture."]}, "run_times": {"this_property": ["HSE06 single point with band energies (20 atoms, 32 k-points, bands at 3 k-points, spin-polarised): 50 s on 16 vCPUs (AMD EPYC).", "PBEsol+U single point, 2 runs (20 atoms, 18 k-points, spin-polarised): 7 to 8 s each on 4 vCPUs (AMD EPYC).", "PBEsol+U search for the lowest filling of the orbitals (20 atoms, 18 k-points, spin-polarised, light settings): 26 s on 4 vCPUs (AMD EPYC).", "HSE06 single point with band energies (20 atoms, 32 k-points, bands at 3 k-points, spin-polarised): 1.9 min on 16 vCPUs (AMD EPYC).", "Together these used 47 vCPU-minutes."]}}